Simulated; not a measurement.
{"formula": "SnS", "space_group": "Pnma", "property": "point defect", "of": {"defect": "interstitial S"}, "method": {"name": "r²SCAN+rVV10 supercell at one k-point, searched from several starting structures in PBEsol, corrected for its size, and set against HSE06's band edges", "program": "VASP 6.6.1, with our DFT code for the band edges and the permittivity, and pydefect 0.10.1 for the correction", "known_error": "This sort of defect wasn't checked systematically, but donors' levels deeper than 0.1 eV were 0.4 eV from measured ones on average, and anion vacancies' 0.6 eV; formation energies were 0.5 eV off for Schottky and Frenkel pairs, nearly all in halides, and a like calculation of neutral oxygen vacancies was 0.8 eV off."}, "notes": ["Charges from +4 to −2 were calculated, in a supercell of 48 atoms whose images lie 9.7 Å apart. There, at one mean-value k-point, away from Γ, VASP relaxed 28 defect structures with PBEsol, and then, with r²SCAN+rVV10, the best at each charge that the defect held. A relaxation stops, often at its first step in the second functional, once it is predicted to gain under 4 meV more in the first or 8 meV in the second, and that gain is counted. One that runs out of steps may have up to 50 meV left. The size correction (after Kumagai and Oba) uses a static permittivity of 23 to 33 by axis.", "Each charge's spin was chosen in PBEsol, at a k-point that splits degenerate levels, so a higher one may be the true one. Only the nearest neighbours are listed, so longer bonds may be left out."], "caution": "Some of these results are doubtful; see the notes after them.", "values": {"host_band_gap_eV": 1.18, "stable_charges": [0, -2], "further_charges_may_be_stable": true, "transition_levels": [{"charges": "0/-2", "above_valence_band_eV": 1.03, "below_conduction_band_eV": 0.15}], "formation_energy_with_fermi_level_at_valence_band_top_eV": {"0": 2.2, "-1": 3.49, "-2": 4.26}, "formation_energy_with_fermi_level_in_mid_gap_eV": 2.2, "growth_for_these_energies": {"favours_the_defect": "most", "chemical_potentials_from_elements_at_0_K_eV": {"S": -0.53}, "in_equilibrium_with": ["solid Sn₂S₃ from the Materials Project"]}, "opposite_growth": {"chemical_potentials_from_elements_at_0_K_eV": {"S": -1.04}, "in_equilibrium_with": ["elemental Sn"], "adds_to_formation_energy_eV": 0.52}, "capture_of_a_carrier": {"charge_before": -2, "captures": "hole", "zero_phonon_line_eV": 0.77, "relaxation_energy_eV": 0.43, "mean_phonon_energy_meV": 12, "huang_rhys_factor": 34.9, "classical_barrier_to_nonradiative_capture_eV": 0.07, "emission_peak_if_radiative_eV": null, "emission_width_at_300_K_eV": null}}, "structure": {"cell": {"a": 11.176, "b": 3.956, "c": 4.444}, "sites": [["Sn", "4c", 0.1186, 0.25, 0.1289], ["S", "4c", 0.3501, 0.25, 0.0154]], "relaxed_in": "r²SCAN+rVV10", "starting_structure": "a measured one from the Crystallography Open Database"}, "ground_state": {"method": "r²SCAN+rVV10", "program": "our DFT code", "energy_above_hull_meV_per_atom": 0, "magnetic_order": "none"}, "notes_on_the_results": {"notes": ["Aligned by the mean electrostatic potential, HSE06's valence-band top lies 0.15 eV below r²SCAN+rVV10's, and its conduction-band bottom 0.05 eV above r²SCAN+rVV10's, whose gap is 0.98 eV with the supercell's settings. These values leave out spin–orbit coupling, which narrows the ground state's gap by 0.02 eV. Unless it is said below, a deep level stays put while those edges move, so its depth changes by that edge's shift.", "The level (0/−2) takes more than one electron at once (negative U), and there the charge −1 lies 0.26 eV higher.", "At a charge of −2, it has 4 Sn at 2.60 to 2.69 Å and 3 S at 2.83 to 2.98 Å, and one S atom has moved 1.1 Å away from it. At a charge of 0, it has 1 S at 2.06 Å, and one S atom has moved 0.9 Å away from it. At a charge of +2, it has 1 S at 2.04 Å, and one S atom has moved 0.7 Å away from it.", "At a charge of +4 it or the atoms near it can rearrange, but the best such structure that was found misses being stable by 0.46 eV where it comes nearest: it has 1 S at 2.08 Å, and one S atom has moved 1.4 Å away from it.", "From its element at 0 K, whatever else that would form, it costs 0.52 eV less.", "At a charge of −2 the defect can capture a hole from the valence-band top, which frees 0.77 eV. The atoms then move, by 8.4 amu^½ Å in mass-weighted distance, and give 0.43 eV to phonons, so the emission peaks at 0.34 eV. Of that relaxation, 0.06 eV is the correction for the cell's size, mostly for the ions' polarisation beyond it. The motion and its forces are only those within the cell. By the forces that set off that motion, the phonons' mean energy is 12 meV, and so the Huang–Rhys factor is 35. That makes the band 0.17 eV wide at half its height in the cold, and 0.35 eV at 300 K. The two states' parabolas cross 0.07 eV up, which is the classical barrier to capture without light. Any error in HSE06's gap passes into these energies. This capture is at the level (−1/−2), 0.77 eV above the valence-band top and 0.40 eV below the conduction-band bottom. That isn't among the levels above, since the state at a charge of −1 misses being stable by 0.26 eV where it comes nearest. In that state, with one unpaired electron and 60% of the atoms' spin on two S, it has 1 S at 2.45 Å and 3 Sn at 2.58 to 2.66 Å, and one S atom has moved 1.2 Å away from it. Stiff modes rule the phonons' mean energy, so the Huang–Rhys factor is a lower bound. By these energies so much of what the capture frees goes to phonons that it would hardly give light, so its peak and width are only for information. In our tests in GaN, this method's emission peaks were 0.15 to 0.9 eV too low.", "At a charge of +4 at least one starting structure didn't settle, or rearranged the whole cell, and is left out. That near the conduction-band bottom, and at so high a charge, (0/−2) may not lie in the gap at all, given the error of the correction for the cell's size. Not every starting structure settled in the search for a distortion that traps a hole at a charge of −2, so a lower state at a charge of −1 may have been missed.", "At a charge of +2, but for the move of the valence-band top to HSE06's, holes are bound hardly more deeply than in the perfect crystal, if at all, and may lie on the host. So that charge isn't counted. The charge +1 misses being stable by 0.14 eV. But its hole is taken to move with the valence-band top from r²SCAN to HSE06, which adds 0.15 eV, while those at +2 aren't, in much the same structure. So it may be stable, and its energy and levels aren't settled. Whether a charge more positive than 0 is stable isn't known, since that turns on an energy that this method can't give.", "These numbers aren't settled, and are only for information. With the Fermi level at the valence-band top, the formation energy came out at 2.59 eV at a charge of +4, 2.66 eV at +3, 2.13 eV at +2 and 2.30 eV at +1. Counted from the valence-band top, the runs put the level (+2/0) at 0.03 eV.", "The remaining notes are on the crystal's structure and ground state.", "At its size, the gap in r²SCAN+rVV10 is typically 20 to 40% too narrow, by our tests, and can be under half the real one."]}, "run_times": {"this_property": ["Our DFT code, r²SCAN single point, 2 runs (8 atoms): 4 s (50 k-points) and 9 s (210 k-points) on 4 vCPUs (Intel Xeon 6975P-C).", "Our DFT code, r²SCAN single point with band energies, 5 runs (8 atoms): from 5 s (50 k-points, bands at 6 k-points) to 11 s (50 k-points, bands at 35 k-points) on 4 vCPUs, summing to 38 s.", "Our DFT code, HSE06 single point with band energies (8 atoms, 72 k-points, bands at 8 k-points): 2.0 min on 16 vCPUs (AMD EPYC).", "Our DFT code, r²SCAN DFPT Γ-point phonons, permittivity and Born charges with their ground state (8 atoms, 120 k-points, 360-point k-mesh for the density and further k-points of its own for the field's response): 6.5 min on 4 vCPUs (Intel Xeon Platinum 8488C).", "pydefect, finite-size charge corrections, 30 runs: 2 to 3 s each on 4 vCPUs (AMD EPYC), summing to 65 s.", "Its runs, timed or not, include those on the perfect crystal, and any on an element, but not those behind its hull of competing phases."]}}